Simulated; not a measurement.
{"formula": "Y2Cr4Ga3N3", "space_group": "C2/c", "property": "relaxed structure and formation energy", "method": {"name": "r²SCAN", "program": "dft", "known_error": "On compounds other than oxides and halides in our tests, it missed measured formation enthalpies by 0.06 eV per atom and volumes by 1.6% on average. Its competing phases and elements may have used any of our builds. Put on one zero, their energies agreed within 0.13 meV per atom in nine of ten, but about one magnetic run in fifty ended in another state."}, "notes": ["A learned potential took the relaxation's first steps, and DFT finished it. No distortion of lower symmetry was looked for, except any that an order of spins or orbitals brings, so the crystal may be unstable against one.", "The hull is built from a list of measured and predicted phases of these elements, in the same method. Most of those were relaxed by a learned potential and then loosely by DFT, which in a few left the potential's cell as it was.", "In our tests the cohesive energies of 22 transition metals missed by 0.4 eV per atom on average, and a compound carries its elements' errors in proportion.", "A label such as Cr1 counts that element's sites, in the structure's order.", "Our list of phases has no other structure of this formula, so none was compared.", "r²SCAN can choose the wrong magnetic order, or give one to a crystal that really has none."], "caution": "Some of these results are doubtful; see the notes after them.", "values": {"formation_energy_eV_per_atom": -0.814, "energy_above_hull_meV_per_atom": 46, "cohesive_energy_eV_per_atom": 4.57, "band_gap_eV": 0.42, "gap_is_direct": false, "least_direct_gap_eV": 0.62, "density_g_per_cm3": 6.45, "volume_Å3_per_atom": 13.67, "magnetic_order": "antiferromagnetic", "kind_of_order_is_decided_in_this_method": true, "net_moment_μB_per_formula_unit": 0.0, "dimensions_of_bonding": 3, "is_polar": false, "nearest_neighbours_Å": {"Cr–N": 2.05, "Y–N": 2.32, "Ga–Ga": 2.66}, "neighbours": {"Y": "3 N (1 at 2.32, 1 at 2.37 and 1 at 2.38 Å), 8 Cr at 3.07 to 3.15 Å, 6 Ga at 3.14 to 3.36 Å and 2 Y at 3.45 and 3.69 Å", "Cr1 and Cr2": "3 N at 2.05 to 2.10 Å, 3 Ga at 2.68 to 2.70 Å, 5 Cr at 2.86 to 3.11 Å and 4 Y at 3.07 to 3.15 Å", "Ga1 and Ga2": "4 Ga at 2.66 to 2.68 Å, 4 Cr at 2.68 to 2.70 Å and 4 Y at 3.14 to 3.36 Å", "N1 and N2": "4 Cr at 2.05 to 2.10 Å and 2 Y at 2.32 to 2.38 Å [NCr₄Y₂ octahedron, angles 87 to 97°]"}, "lowest_mixture_of_other_formulas": [{"formula": "CrGa", "space_group": "P4/mmm", "share_of_atoms": 0.5, "formation_energy_eV_per_atom": -0.126, "structure_is_by_analogy": true}, {"formula": "YN", "space_group": "Fm-3m", "share_of_atoms": 0.333, "formation_energy_eV_per_atom": -1.959, "structure_is_from": "the Materials Project"}, {"formula": "CrN", "space_group": "Fm-3m", "share_of_atoms": 0.167, "formation_energy_eV_per_atom": -0.862, "structure_is_from": "the Materials Project"}], "energy_above_that_mixture_meV_per_atom": 46}, "structure": {"cell": {"a": 9.279, "b": 5.312, "c": 13.681, "beta": 103.35}, "sites": [["Y", "8f", 0.0449, 0.0829, 0.8887], ["Cr", "8f", 0.1119, 0.4131, 0.0843], ["Cr", "8f", 0.2236, 0.4169, 0.4157], ["Ga", "4e", 0, 0.4347, 0.25], ["Ga", "8f", 0.2403, 0.1548, 0.2502], ["N", "4c", 0.25, 0.25, 0], ["N", "8f", 0.0881, 0.2644, 0.4999]], "relaxed_in": "r²SCAN", "before_relaxation": {"source": "a calculated one from the Open Quantum Materials Database", "space_group": "C2/c", "cell": {"a": 9.139, "b": 5.315, "c": 13.246, "beta": 103.34}, "sites": [["Y", "8f", 0.042, 0.0817, 0.8822], ["Cr", "8f", 0.1077, 0.4166, 0.0694], ["Cr", "8f", 0.226, 0.4171, 0.4298], ["Ga", "4e", 0, 0.4273, 0.25], ["Ga", "8f", 0.2447, 0.1598, 0.2499], ["N", "4c", 0.25, 0.25, 0], ["N", "8f", 0.0861, 0.2586, 0.5]]}}, "notes_on_the_results": {"notes": ["Through its 3 N, Y shares edges with 1 Y and 2 Cr, and corners with 1 Y (Y–N–Y 180°) and 8 Cr. Through its 3 N, each Cr shares edges with 1 Y and 2 Cr, and corners with 4 Y and 5 Cr (Cr–N–Cr 93 to 180°). That count leaves out Ga.", "The formation energy is relative to hcp Y (ferromagnetic in r²SCAN, unlike the real metal; the moments lower that metal by about 40 meV per Y atom), antiferromagnetic bcc Cr, α-Ga and N₂ molecules.", "The band gap is indirect, from the zone-boundary point k = (0.5, 0.5, 0) to Γ. The least direct gap lies at Γ. Here k is in the reciprocal axes of the conventional cell.", "Without a U, the gap in r²SCAN of a compound with moments on an open d shell can be several times too narrow."]}, "run_times": {"relaxation_and_ground_state": ["The learned potential PET-OMat, first guess at the structure, which DFT may not use (24 atoms): 9 s on 4 vCPUs (AMD EPYC).", "r²SCAN single point, 59 runs: from 8 s to 2.1 min (both of those: 24 atoms, 120 k-points, spin-polarised, light settings) on 16 vCPUs, summing to 57 min.", "r²SCAN relaxation, 8 runs: from 22 s (24 atoms, 120 k-points, 8 steps) to 3.8 min (24 atoms, 144 k-points, spin-polarised, 13 steps) on 16 vCPUs, summing to 14 min.", "r²SCAN single point with band energies, 2 runs (24 atoms, 120 k-points, spin-polarised): 39 s (bands at 28 k-points) and 3.5 min (bands at 146 k-points) on 16 vCPUs.", "Together these used 20 vCPU-hours."]}}